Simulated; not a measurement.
{"formula": "RaPdF6", "space_group": "R-3m", "property": "refractive index and optical absorption", "method": {"name": "r²SCAN by independent particles, moved to HSE06's gap, without excitons, local fields, phonons or spin–orbit coupling", "program": "dft", "known_error": "In our tests on 54 crystals with direct gaps over 1.2 eV, it missed the refractive index measured below the gap by 3% on average, while Abbe numbers were about a quarter too high, and absorption near the edge was often only half the measured."}, "notes": ["If this gap lies between the filled and the empty d levels of Pd, excitations within that shell can absorb light far below it.", "The onsets share the error of HSE06's gap. We have no test on such crystals, and in our tests on nine compounds of Pd, Pt or Ir without moments, none an oxide, fluoride or chloride, HSE06 missed the measured gap by 0.3 eV on average, either way.", "Coordinates of k are in the reciprocal axes of the conventional cell.", "The remaining notes are on the crystal's structure and ground state.", "Rough estimates, from structures that learned potentials relaxed, put some other structures of this formula higher, and DFT didn't calculate them.", "Nearly all the compounds of Ra from which the hull is built are copies of like elements' compounds, so a missing competing phase is likelier than usual.", "In our tests on compounds of Rh, Ir, Pd, Pt or Au with oxygen or a halogen, the gap in r²SCAN was typically 30 to 50% narrower than HSE06's, which may itself be too wide."], "structure": {"cell": {"a": 7.601, "c": 7.336}, "sites": [["Ra", "3a", 0, 0, 0], ["Pd", "3b", 0, 0, 0.5], ["F", "18h", 0.1154, 0.8846, 0.6591]], "relaxed_in": "r²SCAN", "starting_structure": "a guess, made by putting other elements into another crystal's structure, with its cell estimated from like compounds, by learned potentials and a fit to DFT's volumes"}, "values": {"refractive_index_at_long_wavelengths": 1.71, "electronic_permittivity": 2.91, "refractive_index_at_589_nm": 1.74, "refractive_index_at_589_nm_by_polarisation": {"across c": 1.72, "along c": 1.76}, "birefringence_at_long_wavelengths": 0.039, "birefringence_at_589_nm": 0.041, "abbe_number": 34, "onset_of_direct_absorption_at_1_per_μm_eV": 4.59, "onset_above_band_gap_eV": 0.24, "onset_of_direct_absorption_at_10_per_μm_eV": 5.97, "direct_absorption_at_589_nm_per_μm": 0, "efficiency_of_an_ideal_solar_cell_0.5_μm_thick_by_direct_absorption_percent": 0.0}, "ground_state": {"method": "r²SCAN", "program": "dft", "energy_above_hull_meV_per_atom": 0, "magnetic_order": "none"}, "notes_on_the_results": {"notes": ["Every transition is moved up by 1.78 eV, which makes the least direct gap 4.37 eV, as in HSE06. That is also its band gap, to within 0.02 eV.", "The transition across r²SCAN's least direct gap, at the zone-boundary point k = (0.5, 0.5, 0), is forbidden or nearly so: its Kane energy 2|p|²/m is under 0.01 eV. The first transition at that point whose mean Kane energy is 1 eV or more lies 2.86 eV higher.", "The polarisations' onsets lie close together: their spread, from where one reaches 1 per μm to where all do, is 0.01 eV.", "Up to 11 eV, the mean ε₂, smoothed by 0.1 eV, has peaks of 0.37 at 4.8 eV, 4.3 at 6.6 eV and 8.0 at 7.7 eV."]}, "run_times": {"this_property": ["HSE06 single point with band energies (8 atoms, 108 k-points, bands at 2 k-points): 20 s on 16 vCPUs (Intel Xeon).", "r²SCAN single point with independent-particle optics, 2 runs (8 atoms, 175 k-points): 16 s (1 k-point for the optics, 24 empty bands) and 4.9 min (37 empty bands, k·p interpolation between the k-points) on 4 vCPUs (Intel Xeon).", "Together these used 26 vCPU-minutes."]}}